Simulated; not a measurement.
{"formula": "SrF2", "space_group": "Fm-3m", "property": "the cohesive energy", "method": {"name": "diffusion Monte Carlo on cohesion, starting from the crystal as relaxed in r²SCAN", "program": "QMCPACK 4.4.0; Quantum ESPRESSO 7.5", "as_run": ["QMCPACK calculated the energy by diffusion Monte Carlo, with the nodes of LDA's orbitals, for the structure that r²SCAN relaxed, and moved no atom."], "by_quantity": ["cohesive energy: diffusion Monte Carlo"], "in_general": "Fixed-node diffusion Monte Carlo on LDA's orbitals with ccECP pseudopotentials, extrapolated from two supercells and two time steps, without vibrations or spin–orbit coupling. In our tests this set-up missed twelve simple crystals' measurements without zero-point energy (Goldzak et al., 2022) by 0.05 eV per atom on average and 0.12 at most. r²SCAN's average was 0.06. This set-up missed some compounds of Ti or later groups' metals by up to 0.8. Quantum ESPRESSO gives the crystal's orbitals and size corrections, and QMCPACK its energy. The free atoms are QMCPACK's on PySCF's orbitals, or PySCF's alone for H, Li, Be, Na and Mg. Our own scripts extrapolate the energies.", "caveats": ["The error is that of the walks' statistics and of the extrapolation from two supercells to an endless crystal, with an allowance for the fixed nodes and the pseudopotentials. That allowance, 0.06 eV per atom, mostly cancels between two forms of one formula. But a run scatters by about 0.02, or about its statistical error where that is larger, and such scatter doesn't cancel."]}, "notes": ["QMCPACK calculated the energy by diffusion Monte Carlo, with the nodes of LDA's orbitals, for the structure that r²SCAN relaxed, and moved no atom.", "The error is that of the walks' statistics and of the extrapolation from two supercells to an endless crystal, with an allowance for the fixed nodes and the pseudopotentials. That allowance, 0.06 eV per atom, mostly cancels between two forms of one formula. But a run scatters by about 0.02, or about its statistical error where that is larger, and such scatter doesn't cancel. The statistical error is a chosen aim, which longer walks would lower."], "structure": {"cell": {"a": 5.791}, "sites": [["Sr", "4a", 0, 0, 0], ["F", "8c", 0.25, 0.25, 0.25]], "relaxed_in": "r²SCAN", "starting_structure": "a measured one from the Crystallography Open Database"}, "values": {"cohesive_energy_by_diffusion_Monte_Carlo_in_eV_per_atom": 5.42, "correction_by_diffusion_Monte_Carlo_to_the_cohesive_energy_in_eV_per_atom": 0}, "notes_on_the_results": {"notes": ["Cohesive energy by diffusion Monte Carlo: 5.42 ± 0.09 eV per atom, from free atoms with the same pseudopotentials, without zero-point motion.", "r²SCAN itself gives 5.42 eV per atom, so the correction by diffusion Monte Carlo is 0.00 ± 0.09.", "The walks were in supercells of 9 and 36 atoms at a time step of 0.025 Ha⁻¹, and in the smaller at 0.05 too. Their cohesive energies were first corrected in LDA, by −0.099 and +0.002 eV per atom for their k-points, and by −0.747 and −0.187 for their size, after Kwee, Zhang and Krakauer (2008). The extrapolation to an endless crystal then changes the larger's by +0.064, and that to no time step by −0.069. The walks' statistics alone give an error of 0.019."], "on_the_method": {"uncertainty_of_the_calculation": {"cohesive energy": "0.09 eV per atom"}}}, "run_times": {"this_calculation": ["Quantum ESPRESSO, LDA ground states without and with the KZK finite-size correction (3 atoms, 288 k-points, 480 Ry cutoff): 1.7 min on 16 vCPUs (AMD EPYC)."]}}